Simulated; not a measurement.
{"formula": "SrZrTiIr2", "space_group": "I-4m2", "property": "orbital make-up of the electronic states", "method": {"name": "r²SCAN, with Löwdin's projections of the states", "program": "our DFT code", "known_error": "In our tests on 61 crystals, our DFT code and VASP agreed within 0.05 eV on a centre and 1 point on a share nine times in ten, but another choice of orbitals often changes a share by 10 to 60% of itself, and typically moves a centre by 0.1 eV, or by 0.3 for an early metal's d and 0.7 for a metal's p."}, "notes": ["Our DFT code projects the states on free atoms' orbitals, made orthogonal by Löwdin's method, and our own script averages over energy, so counts and shares are approximate.", "A shell's centre is the mean energy of the middle 80% of its filled states, over all its element's atoms, and its marks are the means around their 10% and 90% points. Its count includes its share of the bonds, so a formally empty shell has one too.", "Energies are from the Fermi level, and states are counted down to −12 eV, or −17 for Zr 4d and Ti 3d. A shell may have gaps between its marks, so its centre is a mean and needn't be a level. Weight in a distant band can pull a mark far out, and the centre too.", "Densities of states are of both spins, and are converged to about 5%, except beside narrow peaks and in dips. Those at the Fermi level are averaged over about 0.1 eV, so beside a steep edge they take in its tail.", "The rest of the states lies in shells that aren't named, such as most elements' outer s, or in no orbital, as between the atoms. Most metals' empty p shells aren't projected on, so their neighbours' counts and shares take in part of that weight.", "The empty d shell of Sr is projected on for the shares, and not for the counts.", "The d shell of Sr is wide enough to take in part of the neighbours' states, so its weight at the Fermi level can be too high.", "These states are calculated without spin–orbit coupling, which would split Ir 5d."], "values": {"filled_shells": {"Zr 4d": {"electrons_per_atom": 3.1, "centre_eV": -2.64, "lower_mark_eV": -4.1, "upper_mark_eV": -0.4}, "Ti 3d": {"electrons_per_atom": 2.8, "centre_eV": -2.06, "lower_mark_eV": -3.8, "upper_mark_eV": -0.2}, "Ir 5d": {"electrons_per_atom": 8.1, "centre_eV": -3.06, "lower_mark_eV": -4.0, "upper_mark_eV": -1.9}}, "states_at_the_fermi_level_per_eV_per_atom": 0.81, "mean_states_per_eV_per_atom_in_ranges_from_the_fermi_level": {"−1.5 to 0 eV": 0.56, "−0.3 to 0 eV": 0.67, "0 to 0.3 eV": 0.86, "0 to 1.5 eV": 0.87}, "shares_at_the_fermi_level_percent": {"Ti 3d": 37, "Zr 4d": 24, "Sr 4d": 14, "Ir 5d": 10, "the rest": 15}, "states_at_the_fermi_level_per_eV_per_atom_of_its_element": {"Sr 4d": 0.55, "Zr 4d": 0.97, "Ti 3d": 1.48, "Ir 5d": 0.21}}, "structure": {"cell": {"a": 4.421, "c": 11.096}, "sites": [["Sr", "2a", 0, 0, 0], ["Zr", "2c", 0, 0.5, 0.25], ["Ti", "2d", 0, 0.5, 0.75], ["Ir", "4e", 0, 0, 0.3802]], "relaxed_in": "r²SCAN", "starting_structure": "a calculated one from the Alexandria database"}, "ground_state": {"method": "r²SCAN", "program": "our DFT code", "energy_above_hull_meV_per_atom": 87, "magnetic_order": "none"}, "notes_on_the_results": {"notes": ["Within 1.5 eV of the Fermi level the density of states, per eV and atom and averaged over about 0.1 eV, is highest (1.44) at +1.40 eV. Within 1.5 eV of the Fermi level it is lowest (0.38) at −0.65 eV."]}, "run_times": {"this_property": ["Our DFT code, r²SCAN single point with density of states, 2 runs (5 atoms, 9×9×9 k-mesh, 16×16×16 k-mesh for the density of states): 1.9 min each on 4 vCPUs (Intel Xeon).", "Of these, the runs added for the analysis of the shells (methods run: r²SCAN) used 7.4 vCPU-minutes.", "Of these, the runs added for the analysis of the Fermi level (methods run: r²SCAN) used 7.5 vCPU-minutes.", "A calculation may also rest on runs that weren't added for it."]}}